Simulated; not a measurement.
{"formula": "Cu2CdSnS4", "space_group": "I-42m", "property": "core-level binding energy in X-ray photoemission", "of": {"line": "Cu 2p3/2"}, "method": {"name": "HSE06 without the valence electrons' spin–orbit coupling, with a core electron taken out of one atom in a supercell of 64 atoms, and the valence electrons relaxed (ΔSCF)", "program": "dft", "known_error": "In our tests without moments, this calculation in HSE06 put 15 measured lines of elements past Ti too low by 0.4 to 2.8 eV, so only differences between one element's crystals should be set against measurements."}, "notes": ["The hole leaves the supercell charged. The DFT code adds 0.19 eV for its periodic images, with the electrons' permittivity of 9.4 to 10.9 that it gives in r²SCAN.", "Counted from the valence band's top, an energy tells as much of that top as of the atom's charge, and a spectrum that is counted from the Fermi level would lie higher.", "The energies are the calculation's own, with no measured line to set their scale. In the supercell, the DFT code's search for a lower state of the electrons was off. Satellites, vibrations and surfaces are left out.", "The remaining notes are on the crystal's structure and ground state.", "r²SCAN puts Cu's and Ag's filled d levels too high, so such a compound's gap is typically 0.6 to 1.1 eV too narrow, and can close."], "structure": {"cell": {"a": 5.582, "c": 10.882}, "sites": [["Cu", "4d", 0, 0.5, 0.25], ["Cd", "2a", 0, 0, 0], ["Sn", "2b", 0, 0, 0.5], ["S", "8i", 0.2416, 0.2416, 0.3603]], "relaxed_in": "r²SCAN", "starting_structure": "a calculated one from the Materials Project"}, "values": {"binding_energy_from_the_valence_band_top_eV": 929.42, "counted_from": "the valence band's top"}, "ground_state": {"method": "r²SCAN", "program": "dft", "energy_above_hull_meV_per_atom": 6, "magnetic_order": "none"}, "notes_on_the_results": {"notes": ["The same calculation in plain r²SCAN gives 935.37 eV. Part of that difference is the core's own, and alike in all of the element's crystals."]}, "run_times": {"this_property": ["HSE06 single point (8 atoms, 72 k-points): 21 s on 16 vCPUs (AMD EPYC).", "r²SCAN DFPT permittivity and Born charges with their ground state (8 atoms, 200 k-points, 10×10×10 k-mesh for the density and further k-points of its own for the field's response): 50 s on 16 vCPUs (AMD EPYC).", "pydefect, image-charge correction: 2 s on 4 vCPUs (AMD EPYC).", "HSE06 ΔSCF core-level binding energy from a ground state and a spin-polarised core-hole run (64 atoms, 9 k-points): 51 min on 32 vCPUs (AMD EPYC).", "r²SCAN single point (8 atoms, 72 k-points): 10 s on 4 vCPUs (AMD EPYC).", "r²SCAN ΔSCF core-level binding energy from a ground state and a spin-polarised core-hole run (64 atoms, 9 k-points): 2.1 min on 16 vCPUs (AMD EPYC).", "Together these used 28 vCPU-hours."]}}